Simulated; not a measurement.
{"formula": "NaHIBr", "space_group": "Cm", "property": "relaxed structure and formation energy", "method": {"name": "r²SCAN+rVV10", "program": "dft"}, "notes": ["A learned potential took the relaxation's first steps, and DFT finished it. No distortion of lower symmetry was looked for, except any that an order of spins or orbitals brings, so the crystal may be unstable against one.", "The values with spin–orbit coupling rest on a further run, with no atom moved. All the others leave it out.", "The hull is built from a list of measured and predicted phases of these elements, in the same method. Most of those were relaxed by a learned potential and then loosely by DFT, which in a few left the potential's cell as it was.", "The formation energy leaves out zero-point energy, which matters with so much hydrogen.", "The formation energy is relative to bcc Na, H₂ molecules, solid I₂ and solid Br₂.", "Our list of phases has no other structure of this formula, so none was compared.", "The gap of a halide in r²SCAN+rVV10 is typically 25 to 35% too narrow, by our tests.", "With spin–orbit coupling a gap in r²SCAN+rVV10 is usually too narrow, so it needn't be nearer the real one than the gap without."], "caution": "Some of these results are doubtful; see the notes after them.", "structure": {"cell": {"a": 7.329, "b": 4.788, "c": 7.483, "beta": 122.49}, "sites": [["Na", "2a", 0, 0, 0], ["H", "2a", 0.492, 0, 0.4588], ["I", "2a", 0.4875, 0, 0.7111], ["Br", "2a", 0.4767, 0, 0.2247]], "relaxed_in": "r²SCAN+rVV10", "before_relaxation": {"source": "a calculated one from the Alexandria database", "space_group": "Cm", "cell": {"a": 8.044, "b": 4.836, "c": 7.397, "beta": 114.54}, "sites": [["Na", "2a", 0, 0, 0], ["H", "2a", 0.4871, 0, 0.4597], ["I", "2a", 0.5665, 0, 0.7516], ["Br", "2a", 0.4179, 0, 0.2155]]}}, "values": {"formation_energy_eV_per_atom": -0.833, "energy_above_hull_meV_per_atom": 68, "cohesive_energy_eV_per_atom": 2.43, "band_gap_eV": 4.2, "gap_is_direct": false, "least_direct_gap_eV": 4.33, "density_g_per_cm3": 3.46, "volume_Å3_per_atom": 27.69, "magnetic_order": "none", "formation_energy_with_spin_orbit_eV_per_atom": -0.825, "band_gap_with_spin_orbit_eV": 3.92, "least_direct_gap_with_spin_orbit_eV": 4.07, "dimensions_of_bonding": 3, "is_polar": true, "nearest_neighbours_Å": {"H–Br": 1.69, "H–I": 1.91, "Na–Br": 2.95}, "neighbours": {"Na": "3 Br (1 at 2.95 and 2 at 2.98 Å) and 3 I (1 at 3.17 and 2 at 3.19 Å) [NaBr₃I₃ octahedron, angles 78 to 107°]", "H": "1 Br at 1.69 Å and 1 I at 1.91 Å", "I": "1 H at 1.91 Å and 3 Na (1 at 3.17 and 2 at 3.19 Å)", "Br": "1 H at 1.69 Å and 3 Na (1 at 2.95 and 2 at 2.98 Å)"}, "lowest_mixture_of_other_formulas": [{"formula": "NaBr", "space_group": "Fm-3m", "share_of_atoms": 0.5, "formation_energy_eV_per_atom": -1.8, "structure_is_from": "the Materials Project"}, {"formula": "H2", "space_group": "I4/mmm", "share_of_atoms": 0.25, "formation_energy_eV_per_atom": -0.004, "structure_is_from": "the Materials Project"}, {"formula": "I2", "share_of_atoms": 0.25}], "energy_above_that_mixture_meV_per_atom": 68}, "notes_on_the_results": {"notes": ["The crystal's relaxation moved far from the starting structure.", "Through its 3 I and 3 Br, Na shares edges with 6 Na.", "No moments survive from a start with parallel spins.", "The band gap is indirect, from Γ to the zone-boundary point k = (1, 0, −1). The least direct gap lies at Γ. Here k is in the reciprocal axes of the conventional cell."], "on_the_method": {"known_error": "On compounds with a large volume per atom in our tests, it missed measured formation enthalpies by 0.06 eV per atom and volumes by 1.7% on average. Its competing phases and elements may have used any of our builds. Put on one zero, their energies agreed within 0.13 meV per atom in nine of ten, but about one magnetic run in fifty ended in another state."}}, "run_times": {"relaxation_and_ground_state": ["The learned potential PET-MAD, first guess at the structure, which DFT may not use (4 atoms): 13 s on 4 vCPUs (AMD EPYC).", "r²SCAN+rVV10 single point, 3 runs (4 atoms): from 5 s (63 k-points) to 14 s (360 k-points) on 4 vCPUs (Intel Xeon), summing to 32 s.", "r²SCAN+rVV10 relaxation, 2 runs (4 atoms): 17 s (96 k-points, 5 steps) and 21 s (75 k-points, 12 steps) on 4 vCPUs (Intel Xeon).", "r²SCAN+rVV10 single point with band energies, 2 runs (4 atoms, 96 k-points): 8 s (bands at 26 k-points) and 11 s (bands at 139 k-points) on 4 vCPUs (Intel Xeon).", "r²SCAN+rVV10+SOC single point with band energies (4 atoms, 63 k-points, bands at 10 k-points): 12 s on 4 vCPUs (Intel Xeon).", "r²SCAN+rVV10+SOC single point with band energies (4 atoms, 63 k-points, with a search for the band edges over many further k-points): 7 s on 16 vCPUs (Intel Xeon).", "Together these used 9.5 vCPU-minutes."]}}